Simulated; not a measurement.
{"title": "HCl breaking the last Ge–Ge back bond of (*Ge)GeF₃, on Ge(100)-(2×1), with one F on each dimer atom (after 2 F₂)", "sort": "cleavage of the last back bond", "process": "chemical etching, by neutral molecules or atoms in a vacuum, with no ions, light or solvent", "equation": "(*Ge)GeF₃ + HCl(g) → *GeH + GeClF₃(g)", "notation": "A star marks an atom that is bound to the rest of the solid, a dot a dangling bond, and (g) one molecule or atom in the gas.", "surface": "Ge(100)-(2×1), with one F on each dimer atom. It was made from the H-ended face, with F in place of each H. The surface had already been through (*Ge)₂(*GeF)GeF + F₂(g) → (*Ge)₂GeF₂ + *GeF₂. Then came (*Ge)₂GeF₂ + F₂(g) → (*Ge)GeF₃ + *GeF. Each earlier step gave the lowest such product that a search found, whatever its barrier. F84 also leans on Ge49, at 2.2 Å, which the site's formula leaves out.", "molecules": ["HCl, hydrogen chloride"], "series": [{"series": "A molecule breaks one of a surface atom's bonds (the proton's relay: none; the surface: Ge(100)-(2×1), with one F on each dimer atom; the site: 1; the bond: to *Ge (a back bond); the atom's end groups: F₃; the atom's bonds to the solid: 1; the earlier steps: 2 × F₂)", "what_changes": "the etchant", "here": "HCl"}, {"series": "A molecule breaks one of a surface atom's bonds (the etchant: HCl; the proton's relay: none; the atom's end groups: F₃; the atom's bonds to the solid: 1; the earlier steps: 2 × F₂; the kind of bond: one to the solid)", "what_changes": "the surface and its site", "here": "Ge(100)-(2×1), with one F on each dimer atom; site 1; (*Ge)GeF₃; bond to *Ge (a back bond)"}, {"series": "A molecule breaks one of a surface atom's bonds (the etchant: HCl; the proton's relay: none; the surface: Ge(100)-(2×1), with one F on each dimer atom; the site: 1; the atom's end groups at first: F; the kind of bond: one to the solid; the earlier steps' gas: F₂)", "what_changes": "the number of earlier steps on that atom", "here": "2, (*Ge)GeF₃, bond to *Ge (a back bond)"}], "method": {"slab": "The slab was cut from the bulk crystal, with 7 atomic layers and an H-capped back. The lowest 2 layers and their H are held. For this record DFT relaxed all but the 32 held atoms of the slab's 84 (Ge₅₆H₁₆F₁₂), in a periodic cell of 11.31 by 11.31 Å at 90° (1.28 nm²) that is 27.5 Å high. The cell's sides and the held atoms' places were set beforehand, with our DFT code, another plane-wave PAW code.", "dft": "Plane-wave PAW DFT in VASP 6.6.1, with a cutoff of 500 eV, a 2×2 mesh of k-points shifted from Γ by 0.5 and 0.5 of a step, Gaussian smearing of 0.01 eV and a dipole correction. Each gas is one molecule in a box, at the same cutoff. The PAW datasets are VASP's Cl_h, F_GW_new, Ge_GW, Ge_d and H_GW, whose projectors are applied in real space on slabs. Of an element's two, the one with the d shell as valence is for its atoms in the bonds that the search named, those that leave, those bound to N, O or F before the step, and a gas's. Structures were converged on r²SCAN+rVV10's own forces, to 0.045 eV/Å unless a doubt says otherwise, by our optimiser, in which a learned potential only chooses the next point. Each energy is then a single point from a fresh start, with its total moment held at a whole number. Where a closed shell on a slab had orbitals that polarise easily, or a narrow gap, a start with opposed moments was tried too, and a triplet if that won, if the gap was narrow or, in r²SCAN+rVV10, if one atom had filled and empty levels close together. A molecule with a small gap was tried at other total moments. Other methods began from r²SCAN+rVV10's moments, and on a slab kept an open shell's total. The lowest state is given, and that search can miss a lower one. The values in HSE06-D3(BJ), rev-vdW-DF2 and RPBE are such single points on r²SCAN+rVV10's structures, and not those methods' own minima or saddles. RPBE has no dispersion term, so can put a state that dispersion binds, as it does a large adsorbed molecule, far too high. Short launches in RPBE start each run, seed its spins, and print the charges of r²SCAN+rVV10's orbitals, which they then hold still. Their energies and forces, of which VASP can warn, aren't used. HSE06's exact exchange is on VASP's coarser grid (PRECFOCK = Fast), which by an estimate puts about 1% of such cases off by 0.02 to 0.05 eV, or over 10% of a small value.", "search": "Paths were searched with the potential PET-MAD (PET-MAD-S 1.6, learned from r²SCAN without spin), with D3(BJ) added. From 1 choice of reacting atoms it relaxed 112 poses with the bonds half made, tried to climb from 16 of them to saddles, and drove the bonds from 10 other starts, and found 23 paths, repeats included. 4 of the lowest paths were then tried in DFT. The record gives one that runs downhill from the gas if there is one, and otherwise the lowest, preferring those without side reactions. Each saddle has a negative curvature in DFT, and was followed down on both sides. A lower path, or another reaction altogether, may exist. Any barrier between the gas and the path's start wasn't searched for in DFT. Beside those counts, a second search from 38 new starts, with another learned potential, offered DFT two further paths. The path that is given came from it. The lowest product was also sought by a second search, from new starts.", "clusters": "A value “on a cluster” is the slab's in HSE06-D3(BJ), plus the named method's less HSE06-D3(BJ)'s on H16ClF5Ge9, which is cut from each structure around the reacting atoms, with H on its 15 cut bonds. A gas is its own cluster. Those runs are PySCF's, all-electron and scalar-relativistic (X2C), with density fitting and no counterpoise correction. The functionals are in x2c-TZVPPall with added diffuse functions, and the VV10 and rVV10 terms are evaluated on densities that were converged without them. Whatever the cluster leaves out, such as most of a molecule's binding by dispersion, stays the hybrid's. As a test of the cut, the change from r²SCAN+rVV10 to HSE06-D3(BJ) in the barrier differs by 0.02 eV between cluster and slab, or 1% of that value. In six steps of deposition, ωB97M-V's values on a cluster lay a mean 0.07 eV (6%) from its values on the whole slab in our DFT code, mostly binding more, and 0.19 eV (25%) for one adsorption.", "zero_point_terms": "They are harmonic, from the vibrations of 11 atoms at and around the reacting bonds, with all the others held. DFT's are from central differences of 0.03 Å, which soften the turning of an X–H, so that a free H₂'s or HF's reads up to about 200i cm⁻¹. "}, "known_errors": ["Where 17 saddles from the same search were set against experiments, mostly for small molecules on silicon and metals, r²SCAN+rVV10's energy from the gas was off by 0.38 eV on average (70% of their mean size), and too low in 16. Against seven measured activation energies of eliminations from silanes, halodisilanes and germanes in the gas, r²SCAN+rVV10 with zero-point terms was off by 0.18 eV on average (8%), and missed our mark on the changes between like reactions (0.28 eV off, or about 100% of their mean size). On those molecules ωB97M-V (7%) and CCSD(T) (5%) met our marks. The highest step of one atom's removal didn't predict the measured activation energies of eight whole etches of Si and SiO₂, and missed our mark. Three of those, all by halogens or their atoms, had a stage for which no path to a stable product was found, and the other five were off by 0.8 eV on average (about 80%). These checks, and any counts of repeated searches, are from calculations in our DFT code, another code. The quickest 26 of 28 steps that were searched afresh in both codes had the same sort of outcome, though in one a search found only a part of the path. Their r²SCAN+rVV10 barriers and other energies differed by a mean 0.018 eV (under 2%), and by at most 0.05 eV but for two reaction energies (0.13 and 0.28 eV), whose searches probably found different products. The other 2 weren't compared.", "In a random 44 steps with a whole barrier, a harder search from another seed moved that by a mean 0.04 eV (3%), and lowered no highest saddle by over 0.05 eV, but in two it found only a barrier 0.3 or 0.5 eV (5 or 48%) higher. Of eight with a partial or stray path, it lowered one by 1.05 eV (75% of those barriers' mean). Of 11 with no barrier, it gave a saddle in one. ", "Energies are electronic ones, extrapolated to no smearing, with no zero-point, thermal or entropy terms and no spin–orbit coupling. They hold for this slab and coverage, and the slab's size wasn't varied for this case.", "A surface that earlier steps prepared may not be in its lowest form. ", "The earlier steps leave the group in a pit, where its neighbours' new atoms can press on it, and its leaving relieves that strain. "], "doubts": ["Some of these results are doubtful; see the notes after them."], "reacting_bonds": {"mechanism_searched": "The reacting Ge atom gains Cl, and the Ge atom from which it parts gains H.", "site_and_mechanism": "directly", "bonds_to_form": ["Ge49–Cl85", "Ge41–H86"], "bonds_to_break": ["Cl85–H86", "Ge49–Ge41"]}, "outcome": "Two saddles were found on the path. The step's largest rise is from the path's start to the products apart.", "values": [{"quantity": "barrier, with further reactions", "definition": "The energy of saddle 1 less that of the path's start. It's the path's largest rise from a minimum to a later saddle. It isn't that of the equation as written, since other bonds have changed too (in saddle 1, Ge41–Ge56 parted or parting).", "eV": {"r²SCAN+rVV10": 1.59, "HSE06-D3(BJ)": 1.75, "rev-vdW-DF2": 1.48, "RPBE": 1.53, "ωB97M-V on a cluster": 1.94}, "agreement": "The slab's 3 methods with dispersion span 0.27 eV, or 17% of r²SCAN+rVV10's value.", "zero_point_term_to_add_eV": {"r²SCAN+rVV10": -0.09}}, {"quantity": "saddle's energy from the gas, with further reactions", "definition": "The energy of saddle 1 less that of the reactants apart. It's negative where the saddle lies below the gas's level. It isn't that of the equation as written, since other bonds have changed too (in saddle 1, Ge41–Ge56 parted or parting).", "eV": {"r²SCAN+rVV10": 1.18, "HSE06-D3(BJ)": 1.4, "rev-vdW-DF2": 1.13, "RPBE": 1.76, "ωB97M-V on a cluster": 1.61}, "agreement": "The slab's 3 methods with dispersion agree on the sign, and span 0.27 eV, or 23% of r²SCAN+rVV10's value. RPBE, without dispersion, has the same sign as r²SCAN+rVV10.", "zero_point_term_to_add_eV": {"r²SCAN+rVV10": -0.04}}, {"quantity": "reverse barrier, with further reactions", "definition": "The energy of saddle 1 less that of the path's end. It's the largest such rise on the way back from the path's end. It isn't that of the equation as written, since other bonds have changed too (in saddle 1, Ge41–Ge56 parted or parting; in the path's end, Ge56–H86 formed, and Ge41–Ge56 parted).", "eV": {"r²SCAN+rVV10": 0.48, "HSE06-D3(BJ)": 0.73, "rev-vdW-DF2": 0.58, "RPBE": 1.29, "ωB97M-V on a cluster": 0.83}, "agreement": "The slab's 3 methods with dispersion span 0.25 eV, or 52% of r²SCAN+rVV10's value.", "zero_point_term_to_add_eV": {"r²SCAN+rVV10": -0.05}}, {"quantity": "largest rise, with further reactions", "definition": "Each method's own largest rise from one state to a later one, between the reactants and the products, among the states that it calculated. In r²SCAN+rVV10 it's from the path's start to the products apart. In r²SCAN+rVV10 its surface after the step lies 1.08 eV above the lowest product found, so a better way to the gas may need up to that much less. It isn't that of the equation as written, since other bonds have changed too (in the surface after the step, Ge56–H86 formed, and Ge41–Ge56 parted).", "eV": {"r²SCAN+rVV10": 1.8, "HSE06-D3(BJ)": 1.75, "rev-vdW-DF2": 1.48, "RPBE": 1.76, "ωB97M-V on a cluster": 1.94}, "agreement": "The slab's 3 methods with dispersion span 0.32 eV, or 18% of r²SCAN+rVV10's value.", "zero_point_term_to_add_eV": {"r²SCAN+rVV10": -0.06}}, {"quantity": "adsorption energy", "definition": "The energy of the path's start less that of the reactants apart. It's negative where the gas binds, before it reacts. Only places near the reacting sites were searched.", "eV": {"r²SCAN+rVV10": -0.41, "HSE06-D3(BJ)": -0.34, "rev-vdW-DF2": -0.36, "RPBE": 0.23, "ωB97M-V on a cluster": -0.34}, "agreement": "The slab's 3 methods with dispersion agree on the sign, and span 0.07 eV, or 17% of r²SCAN+rVV10's value. RPBE, without dispersion, has the opposite sign to r²SCAN+rVV10.", "zero_point_term_to_add_eV": {"r²SCAN+rVV10": 0.05}}, {"quantity": "reaction energy, with further reactions", "definition": "The energy of the products apart less that of the reactants apart. It's negative where the step releases energy. The surface after was relaxed from this path's end, and may not be in its lowest form. It isn't that of the equation as written, since other bonds have changed too (in the surface after the step, Ge56–H86 formed, and Ge41–Ge56 parted).", "eV": {"r²SCAN+rVV10": 1.38, "HSE06-D3(BJ)": 1.23, "rev-vdW-DF2": 1.06, "RPBE": 0.19, "ωB97M-V on a cluster": 1.36}, "agreement": "The slab's 3 methods with dispersion agree on the sign, and span 0.32 eV, or 23% of r²SCAN+rVV10's value. RPBE, without dispersion, has the same sign as r²SCAN+rVV10.", "zero_point_term_to_add_eV": {"r²SCAN+rVV10": 0.0}}, {"quantity": "reaction energy to the lowest product found", "definition": "The same equation's energy, to the lowest product of a separate search over sites and conformers, which a learned potential proposed and DFT relaxed. No path to that product was calculated. This case's series take this value. Its route or site: directly. In it Ge41 is bonded to H86, Ge56, Ge36 and Ge33; H86 is bonded to Ge41.", "eV": {"r²SCAN+rVV10": 0.3, "HSE06-D3(BJ)": 0.11, "rev-vdW-DF2": 0.24, "RPBE": -0.69}, "agreement": "The slab's 3 methods with dispersion agree on the sign, and span 0.19 eV, or 63% of r²SCAN+rVV10's value. RPBE, without dispersion, has the opposite sign to r²SCAN+rVV10."}, {"quantity": "reaction energy before anything leaves, with further reactions", "definition": "The energy of the path's end less that of the reactants apart. It isn't that of the equation as written, since other bonds have changed too (in the path's end, Ge56–H86 formed, and Ge41–Ge56 parted).", "eV": {"r²SCAN+rVV10": 0.7, "HSE06-D3(BJ)": 0.67, "rev-vdW-DF2": 0.54, "RPBE": 0.47, "ωB97M-V on a cluster": 0.77}, "agreement": "The slab's 3 methods with dispersion agree on the sign, and span 0.16 eV, or 23% of r²SCAN+rVV10's value. RPBE, without dispersion, has the same sign as r²SCAN+rVV10.", "zero_point_term_to_add_eV": {"r²SCAN+rVV10": 0.02}}, {"quantity": "desorption energy of what leaves, with further reactions", "definition": "The energy of the products apart less that of the path's end. It includes the surface's relaxation afterwards, and no barrier to it was searched for. In r²SCAN+rVV10 its surface after the step lies 1.08 eV above the lowest product found, so a better way to the gas may need up to that much less. It isn't that of the equation as written, since other bonds have changed too (in the surface after the step, Ge56–H86 formed, and Ge41–Ge56 parted; in the path's end, Ge56–H86 formed, and Ge41–Ge56 parted).", "eV": {"r²SCAN+rVV10": 0.69, "HSE06-D3(BJ)": 0.56, "rev-vdW-DF2": 0.51, "RPBE": -0.28, "ωB97M-V on a cluster": 0.59}, "agreement": "The slab's 3 methods with dispersion agree on the sign, and span 0.18 eV, or 26% of r²SCAN+rVV10's value. RPBE, without dispersion, has the opposite sign to r²SCAN+rVV10.", "zero_point_term_to_add_eV": {"r²SCAN+rVV10": -0.02}}], "notes": ["No rate is given, since the barrier or the vibrations that were calculated don't support one."], "states": {"about": "All of these are r²SCAN+rVV10's, unless a key names another method. An atom's number is its place in the cell, and a bonded neighbour is any atom within about 1.3 times the sum of the covalent radii, which at a saddle can be a mere contact. Energies count from the surface before the step, with any arriving gas far away. An imaginary wavenumber is from DFT's curvature along a direction that the optimiser's model gave, so its size is roughly a lower limit. Stiff vibrations are the harmonic ones above 1300 cm⁻¹, of the atoms around the reacting bonds alone. A slab's gap and edges are those of the whole thin slab at its k-points, surface states and underside included, so they aren't the material's own. Those points omit Γ, so they can overstate even the slab's gap, and serve only to compare states. Where a molecule has no bound empty level, its LUMO is a state of its box. The dipole is the whole cell's, and is positive where its positive end is on top. Bader's charges are left out where their basins were doubtful, and on a slab with covalent bonds between like atoms, where their signs can mislead. Hirshfeld's are on another scale, and are usually several times smaller. ", "in_order": [{"state": "the surface before the step", "is": "a minimum", "lengths_Å": {"Ge49–Ge41": 2.43}, "bonded_neighbours_Å": {"Ge41": "Ge49 2.43, Ge56 2.44, Ge36 2.45, Ge33 2.46", "Ge49": "F73 1.70, F81 1.77, F83 1.78, F84 2.22, Ge41 2.43"}, "hirshfeld_charges_e": {"Ge41": 0.01, "Ge49": 0.5}, "gap_eV": {"r²SCAN+rVV10": 1.44, "HSE06-D3(BJ)": 1.82}, "band_edges_from_the_vacuum_eV": {"r²SCAN+rVV10": {"highest_filled": -7.5, "lowest_empty": -6.06}, "HSE06-D3(BJ)": {"highest_filled": -7.82, "lowest_empty": -5.99}}, "dipole_e_Å": -1.9}, {"state": "the arriving gas", "is": "a molecule of HCl", "lengths_Å": {"Cl85–H86": 1.28}, "stiff_vibrations_per_cm": [2979], "bonded_neighbours_Å": {"Cl85": "H86 1.28", "H86": "Cl85 1.28"}, "hirshfeld_charges_e": {"Cl85": -0.11, "H86": 0.11}, "homo_lumo_gap_eV": {"r²SCAN+rVV10": 7.79, "HSE06-D3(BJ)": 8.3}}, {"state": "the path's start", "is": "a minimum", "energy_eV": -0.41, "lengths_Å": {"Ge49–Cl85": 3.06, "Ge41–H86": 3.47, "Cl85–H86": 1.3, "Ge49–Ge41": 2.44}, "stiff_vibrations_per_cm": [2636], "bonded_neighbours_Å": {"Ge41": "Ge56 2.44, Ge49 2.44, Ge33 2.46, Ge36 2.47", "Ge49": "F73 1.70, F81 1.77, F83 1.80, F84 2.21, Ge41 2.44", "Cl85": "H86 1.30", "H86": "Cl85 1.30"}, "hirshfeld_charges_e": {"Ge41": 0.01, "Ge49": 0.47, "Cl85": -0.01, "H86": 0.09}, "gap_eV": {"r²SCAN+rVV10": 1.44, "HSE06-D3(BJ)": 1.83}, "dipole_e_Å": -1.78}, {"state": "saddle 1", "is": "a saddle", "energy_eV": 1.18, "lengths_Å": {"Ge49–Cl85": 2.41, "Ge41–H86": 1.81, "Cl85–H86": 1.88, "Ge49–Ge41": 2.45}, "angles_deg": {"H86–Cl85–Ge49": 72, "Ge41–Ge49–Cl85": 80, "Cl85–H86–Ge41": 115, "Ge49–Ge41–H86": 71}, "imaginary_wavenumber_per_cm": 694, "bonded_neighbours_Å": {"Ge41": "H86 1.81, Ge49 2.45, Ge36 2.46, Ge33 2.47, Ge56 2.75", "Ge49": "F73 1.71, F81 1.78, F83 1.86, F84 2.18, Cl85 2.41, Ge41 2.45", "Cl85": "Ge49 2.41", "H86": "Ge41 1.81, Ge56 1.88"}, "hirshfeld_charges_e": {"Ge41": 0.06, "Ge49": 0.46, "Cl85": -0.06, "H86": -0.02}, "gap_eV": {"r²SCAN+rVV10": 1.42, "HSE06-D3(BJ)": 1.82}, "dipole_e_Å": -2.02, "other_bonds_since_the_reactants": "Ge56–H86 formed"}, {"state": "intermediate 1", "is": "a minimum", "energy_eV": 0.72, "lengths_Å": {"Ge49–Cl85": 2.21, "Ge41–H86": 1.67, "Cl85–H86": 3.05, "Ge49–Ge41": 2.48}, "other_bonds_since_the_reactants": "Ge56–H86 formed, and Ge41–Ge56 parted"}, {"state": "saddle 2", "is": "a saddle", "energy_eV": 1.03, "lengths_Å": {"Ge49–Cl85": 2.11, "Ge41–H86": 1.72, "Cl85–H86": 3.22, "Ge49–Ge41": 3.08}, "angles_deg": {"H86–Cl85–Ge49": 72, "Ge41–Ge49–Cl85": 81, "Cl85–H86–Ge41": 83, "Ge49–Ge41–H86": 81}, "stiff_vibrations_per_cm": [1669], "bonded_neighbours_Å": {"Ge41": "H86 1.72, Ge36 2.48, Ge33 2.49", "Ge49": "F73 1.70, F81 1.74, F83 1.76, Cl85 2.11", "Cl85": "Ge49 2.11", "H86": "Ge56 1.67, Ge41 1.72"}, "hirshfeld_charges_e": {"Ge41": 0.07, "Ge49": 0.6, "Cl85": -0.01, "H86": -0.07}, "gap_eV": {"r²SCAN+rVV10": 1.33, "HSE06-D3(BJ)": 1.72}, "dipole_e_Å": -1.69, "other_bonds_since_the_reactants": "Ge56–H86 formed, and Ge41–Ge56 parted"}, {"state": "the path's end", "is": "a minimum", "energy_eV": 0.7, "lengths_Å": {"Ge49–Cl85": 2.07, "Ge41–H86": 1.73, "Cl85–H86": 5.21, "Ge49–Ge41": 4.35}, "stiff_vibrations_per_cm": [1556], "bonded_neighbours_Å": {"Ge41": "H86 1.73, Ge36 2.49, Ge33 2.50", "Ge49": "F73 1.69, F81 1.71, F83 1.72, Cl85 2.07", "Cl85": "Ge49 2.07", "H86": "Ge56 1.67, Ge41 1.73"}, "hirshfeld_charges_e": {"Ge41": 0.11, "Ge49": 0.65, "Cl85": -0.02, "H86": -0.06}, "gap_eV": {"r²SCAN+rVV10": 1.3, "HSE06-D3(BJ)": 1.69}, "dipole_e_Å": -1.5, "other_bonds_since_the_reactants": "Ge56–H86 formed, and Ge41–Ge56 and Ge49–F84 parted"}, {"state": "the surface after the step", "is": "a minimum", "lengths_Å": {"Ge41–H86": 1.73}, "stiff_vibrations_per_cm": [1546], "bonded_neighbours_Å": {"Ge41": "H86 1.73, Ge33 2.50, Ge36 2.50", "H86": "Ge56 1.68, Ge41 1.73"}, "hirshfeld_charges_e": {"Ge41": 0.13, "H86": -0.06}, "gap_eV": {"r²SCAN+rVV10": 1.31, "HSE06-D3(BJ)": 1.71}, "band_edges_from_the_vacuum_eV": {"r²SCAN+rVV10": {"highest_filled": -7.21, "lowest_empty": -5.9}, "HSE06-D3(BJ)": {"highest_filled": -7.49, "lowest_empty": -5.79}}, "dipole_e_Å": -1.67, "other_bonds_since_the_reactants": "Ge56–H86 formed, and Ge41–Ge56 parted"}, {"state": "the leaving gas", "is": "a molecule of GeClF₃", "lengths_Å": {"Ge49–Cl85": 2.08}, "bonded_neighbours_Å": {"Ge49": "F73 1.70, F83 1.70, F81 1.70, Cl85 2.08", "Cl85": "Ge49 2.08"}, "hirshfeld_charges_e": {"Ge49": 0.68, "Cl85": -0.05}, "homo_lumo_gap_eV": {"r²SCAN+rVV10": 6.64, "HSE06-D3(BJ)": 7.76}}]}, "structures": {"about": "Positions in Å of the reacting groups and the atoms that hold them, with the vacuum along +z. The minima and saddles are r²SCAN+rVV10's. The slab is periodic in its plane, so two bonded atoms may be printed a cell apart.", "the path's start": "Ge33 2.82 5.67 12.74; Ge36 5.68 2.85 12.59; Ge41 4.18 4.12 14.09; Ge49 5.60 4.74 15.97; Ge56 3.26 2.17 15.23; F73 5.90 5.72 17.33; F81 5.62 3.13 16.70; F83 7.28 4.67 15.32; F84 5.74 6.67 14.89; Cl85 2.86 5.58 17.04; H86 2.60 4.31 17.17", "saddle 1": "Ge33 2.83 5.68 12.70; Ge36 5.66 2.76 12.54; Ge41 4.36 4.25 14.01; Ge49 5.53 4.87 16.07; Ge56 3.29 2.11 15.36; F73 6.15 5.73 17.41; F81 5.50 3.19 16.65; F83 7.21 4.66 15.31; F84 5.77 6.78 15.04; Cl85 3.25 5.33 16.71; H86 3.24 3.99 15.40", "saddle 2": "Ge33 2.88 5.61 12.69; Ge36 5.60 2.86 12.58; Ge41 4.66 4.58 14.10; Ge49 5.96 4.84 16.87; Ge56 3.29 2.00 15.42; F73 6.90 5.17 18.25; F81 5.64 3.14 16.79; F83 7.28 4.89 15.70; F84 5.98 6.98 15.33; Cl85 4.13 5.79 17.28; H86 3.59 3.59 15.00", "the path's end": "Ge33 2.88 5.57 12.71; Ge36 5.57 2.87 12.57; Ge41 4.76 4.67 14.09; Ge49 6.84 5.45 17.84; Ge56 3.37 2.10 15.41; F73 7.45 4.62 19.18; F81 5.74 4.41 17.03; F83 8.17 5.68 16.77; F84 6.14 6.72 15.34; Cl85 5.93 7.21 18.43; H86 3.86 3.68 15.20"}, "notes_on_the_results": {"doubts": ["By intermediate 1, Ge41–Ge56 parted too. The equation doesn't show that, and the energies include it.", "By the path's end, Ge56–H86 formed, and Ge49–F84 parted too. The equation doesn't show that, and the energies include it."]}, "run_times": ["search for the lowest product with the learned potential PET-MAD and D3(BJ), 3 runs (82 to 86 atoms): 126 to 358 s each on 16 vCPUs (AMD EPYC, Intel Xeon).", "relaxations with the learned potential PET-MAD and D3(BJ) (84 atoms): 218 s on 8 vCPUs (AMD EPYC).", "search for the step's paths with the learned potential PET-MAD and D3(BJ) (86 atoms): 1,312 s on 16 vCPUs (Intel Xeon).", "starts for a second search with the learned potential PET-MAD and D3(BJ) (86 atoms): 273 s on 8 vCPUs (AMD EPYC).", "searches for saddles and their ends with a learned potential, and not DFT (86 atoms): 78 s on one shared H100.", "single points on a second search's paths with the learned potential PET-MAD and D3(BJ) (86 atoms): 118 s on 4 vCPUs (AMD EPYC).", "first guesses at the step's saddles with the learned potential PET-MAD and D3(BJ) (86 atoms): 213 s on 16 vCPUs (Intel Xeon).", "relaxations with a learned potential, and not DFT (81 atoms): 6 s on one shared H100.", "checks of the proposed structures with the learned potential PET-MAD and D3(BJ) (86 atoms): 30 s on 8 vCPUs (AMD EPYC).", "single points of a molecule or a capped cluster in HSE06-D3(BJ), ωB97M-V, r²SCAN+rVV10, in a triple-zeta basis, in PySCF, 5 runs (29 to 31 atoms): 418 to 477 s each on 32 vCPUs (Intel Xeon).", "single points of a molecule or a capped cluster in HSE06-D3(BJ), ωB97M-V, r²SCAN+rVV10, in a triple-zeta basis, in PySCF, 2 runs (2 to 5 atoms): 6 to 28 s each on 8 vCPUs (AMD EPYC, Intel Xeon).", "single points of a molecule or a capped cluster in HSE06-D3(BJ), ωB97M-V, r²SCAN+rVV10, in a triple-zeta basis, in PySCF (26 atoms): 428 s on 16 vCPUs (Intel Xeon)."]}